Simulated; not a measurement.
{"material": "amorphous SiO₂/largely crystalline HfO₂ with an oxide layer of P, at 10.9×10¹⁴ cations/cm²", "family": "thinner and thicker dipole layers between amorphous silica and largely crystalline hafnia", "design": {"dopant": "P", "codopant": null, "share": 50, "cations": 12}, "added_cations_1e14_per_cm2": {"P": 10.88}, "method": "Learned potentials made this structure. NEP89 quenched the two films, and PET-MAD relaxed them, and then, with every mass set to 25 u, melted the middle of the stack at 5000 K, held it at 3200 K for 4.5 ps, cooled it to 1400 K in 9 ps and then to 100 K, and relaxed it. r²SCAN at 500 eV (PAW, Γ point, dipole correction) then relaxed it for up to 12 steps, towards 0.12 eV/Å. Atoms tagged 0 stayed where the potentials put them, and those tagged 2 moved as one body. The undoped stacks' and crystalline oxides' values were calculated beforehand in the DFT code, with the same PAW files. A threshold shift is the vacuum step of a blank, which is the same stack with a layer of HfO₂, less this stack's. In trials with P alone, at eight cations a cell, no chain of bonds joined the silica to the hafnia in 3 of 16 cells. The shift of such a cell is that of two separate faces with the oxide between them, and not of a bonded gate stack. The blank's layer has as many cations as this one. What HSE06 adds to the blank is taken from a blank with eight. No cell was tested for whether bonds still join the silica to the hafnia.", "check_against_measurements": "At this dose the method failed its check. With La, Al and Y, mean shifts from the blank were 0.37 V off, where predicting no shift gives 0.29, though the three came out in the measured order. From the stack with no layer, which wasn't the check's zero, they were 0.20 V off. The measured values were interpolated or scaled from other doses, and the other elements and quantities are unchecked at this one. No measured shift was compared for P.", "limits": "There is no silicon channel, gate metal or fixed charge, and the layer was put at the interface by hand. The potentials have no explicit long-range electrostatics. PET-MAD's energies favour large dipoles more than r²SCAN's do, so it probably exaggerates differences between layers. The slab's free faces can set its gap. The melt's height is fixed by an assumed volume for each oxide, which the added thickness mostly repeats.", "note": "This is one small glass. Its step scatters from glass to glass by 0.6 to 1.2 V, depending on the layer, so only the mean of many is a prediction. A state's shares are as the DFT code divides it among the atoms, and another division would give other shares.", "zero_of_the_shifts": "The blank only adds HfO₂ to HfO₂, which should shift nothing, yet its vacuum step lies 0.41 ± 0.05 V from that of the stack with no layer, for an unknown cause. So the zero of these shifts is unsure by about that much, and those from the blank were mostly more negative than the measured ones.", "threshold_shift_of_all_cells_V": {"mean": -1.039, "standard_error": 0.156, "cells": 119, "mean_from_the_stack_with_no_layer": -0.634}, "r2SCAN": {"vacuum_step_hafnia_less_silica_eV": 0.062, "slab_gap_eV": 4.039, "highest_filled_state_shares": {"O": 0.95, "Si": 0.0, "Hf": 0.04, "P": 0.01}, "lowest_empty_state_shares": {"O": 0.45, "Si": 0.0, "Hf": 0.55, "P": 0.0}, "threshold_shift_V": -1.891, "largest_force_left_eV_per_angstrom": 0.07, "dopants": {"P": {"effective_coordination_number": 3.86, "oxygen_bond_angstrom": 1.532, "share_of_its_oxygens_on_Si": 0.15, "share_of_its_oxygens_on_Hf": 0.56}}, "Si_O_Si_bridges": 45, "oxygens_on_one_Si": 6, "O_O_bonds": 0}, "structure_from_the_learned_potentials": {"cell_angstrom": [10.5, 10.5, 32.0], "elements": "O Si O O O O Si O O O Si O O O Si O O Si O Si O Si O O O Si O Si Si O Si Si O O O O Si O O O O O Si O O O O O Si Si Si Si O O O O O O O O Si O O Si Si Si O O Si O Si O O Hf O Hf Hf Hf Hf O Hf O Hf Hf O O Hf O Hf O Hf O Hf O O Hf O O O Hf O Hf O O O O O O O O O O Hf O O O O O O O O O O O Hf Hf Hf O Hf O O Hf O O O O Hf O Hf O Hf O O O O O O O O O O O P P O P P O O O O O O P O O O O P O P P O O O O O O O O P O P P P O", "tags": "010100001001101001000101011101000010001111011110110101011011111010010011112211221221121212112222111112212221122121222111122212211112121112222121111111111111111111111111111111111111111111", "positions_angstrom": [[2.121, 7.28, 5.126], [6.241, 8.797, 9.833], [10.264, 1.556, 7.861], [4.555, 2.335, 14.31], [2.691, 8.242, 7.615], [8.355, 8.876, 6.68], [4.831, 10.38, 6.009], [0.05, 10.174, 5.9], [7.845, 1.754, 10.31], [6.27, 8.581, 8.248], [0.687, 0.964, 6.637], [2.57, 9.236, 11.073], [1.438, 2.82, 9.849], [10.127, 7.461, 5.497], [2.092, 7.714, 11.215], [0.096, 8.623, 7.913], [5.405, 4.219, 6.276], [5.837, 6.027, 9.908], [1.073, 3.748, 7.465], [0.381, 2.865, 8.62], [3.674, 9.359, 5.431], [8.845, 2.988, 10.707], [3.021, 3.514, 5.602], [7.496, 6.177, 9.817], [0.8, 4.905, 5.142], [4.859, 3.918, 14.249], [2.896, 0.021, 15.651], [5.002, 1.182, 13.306], [0.868, 6.426, 5.709], [6.328, 4.252, 13.656], [1.425, 3.586, 5.89], [3.498, 0.993, 8.232], [4.831, 1.484, 5.535], [4.603, 10.494, 7.602], [9.874, 9.536, 12.564], [6.742, 6.724, 6.518], [9.913, 8.779, 6.45], [4.023, 2.496, 7.834], [3.378, 0.809, 9.829], [1.534, 4.15, 12.245], [9.56, 7.154, 11.526], [8.009, 4.032, 11.597], [6.857, 8.356, 6.762], [5.282, 7.541, 10.3], [2.928, 6.39, 11.636], [9.532, 3.521, 9.333], [5.587, 4.944, 11.087], [1.055, 6.288, 7.328], [2.557, 5.309, 12.793], [6.772, 4.857, 12.228], [1.317, 7.613, 8.218], [8.008, 7.068, 11.084], [0.813, 2.128, 5.487], [1.097, 7.716, 12.532], [2.126, 0.716, 7.38], [5.842, 1.854, 12.057], [1.892, 1.393, 11.907], [6.137, 9.443, 5.766], [7.669, 0.158, 12.376], [1.419, 7.33, 9.796], [2.935, 0.294, 11.311], [10.057, 2.505, 11.672], [3.879, 4.522, 13.153], [5.452, 5.758, 6.889], [6.808, 0.9, 11.173], [3.242, 7.932, 6.097], [4.287, 6.706, 6.282], [5.951, 10.333, 10.297], [4.372, 2.923, 6.291], [5.309, 5.519, 8.495], [1.14, 2.752, 11.46], [7.273, 6.409, 12.379], [9.56, 9.472, 21.377], [1.662, 2.338, 20.668], [2.648, 3.291, 24.853], [4.398, 4.705, 25.339], [6.035, 7.185, 19.08], [9.783, 0.354, 22.717], [4.398, 9.952, 25.353], [6.152, 5.817, 25.059], [2.526, 5.606, 22.417], [9.646, 3.287, 24.857], [0.898, 4.702, 25.339], [2.619, 8.989, 22.511], [0.655, 4.137, 20.497], [2.647, 0.565, 25.057], [9.205, 0.21, 16.636], [4.396, 8.578, 26.824], [1.377, 5.439, 18.996], [7.894, 3.33, 26.812], [7.682, 8.932, 21.595], [6.059, 4.75, 21.521], [9.648, 2.036, 26.441], [2.647, 8.539, 24.869], [4.394, 3.333, 26.81], [0.899, 9.95, 25.353], [7.512, 5.713, 19.229], [8.524, 4.844, 23.055], [7.54, 2.733, 21.598], [9.77, 6.565, 23.024], [2.6, 9.112, 20.436], [7.9, 4.703, 25.342], [0.897, 6.137, 26.87], [10.282, 2.1, 21.893], [4.398, 0.894, 26.869], [6.145, 3.292, 24.855], [6.145, 8.54, 24.869], [2.614, 3.374, 22.15], [0.686, 4.999, 23.222], [0.898, 0.893, 26.871], [0.9, 3.331, 26.81], [7.916, 10.228, 23.18], [2.648, 7.284, 26.448], [4.349, 5.043, 23.311], [7.903, 6.136, 26.873], [9.648, 0.56, 25.061], [6.15, 0.565, 25.059], [0.915, 9.932, 23.33], [0.605, 10.088, 16.739], [8.253, 7.928, 19.661], [2.328, 0.852, 21.852], [9.649, 5.815, 25.055], [9.646, 8.536, 24.868], [4.398, 6.138, 26.868], [5.738, 6.439, 22.735], [7.896, 9.95, 25.355], [6.148, 2.041, 26.44], [0.466, 1.696, 19.112], [3.44, 1.825, 23.133], [9.351, 6.04, 20.98], [0.566, 3.882, 17.888], [2.649, 2.041, 26.438], [4.104, 10.222, 23.255], [2.646, 5.817, 25.054], [5.164, 2.39, 22.253], [7.792, 7.356, 22.888], [9.301, 3.817, 21.437], [7.898, 0.891, 26.874], [9.649, 7.283, 26.448], [0.898, 8.578, 26.824], [6.15, 7.286, 26.45], [6.026, 7.57, 21.039], [7.893, 8.577, 26.826], [5.354, 5.835, 17.67], [9.929, 6.219, 18.614], [9.016, 3.263, 19.347], [3.895, 7.355, 22.598], [7.678, 0.395, 17.949], [2.177, 6.098, 14.256], [6.872, 10.323, 20.278], [4.843, 2.945, 17.562], [1.851, 8.162, 15.777], [10.121, 8.107, 12.662], [2.907, 7.393, 14.841], [5.239, 0.751, 18.699], [8.386, 7.786, 15.013], [2.724, 8.381, 19.11], [6.019, 0.23, 14.201], [2.713, 9.455, 17.913], [8.427, 0.527, 14.778], [7.642, 8.569, 10.631], [3.583, 8.192, 13.832], [9.647, 7.462, 14.04], [8.799, 6.477, 19.567], [7.639, 6.595, 15.362], [1.196, 7.344, 22.551], [2.882, 5.214, 17.514], [4.546, 4.563, 15.684], [6.118, 3.222, 21.404], [3.922, 6.889, 15.958], [4.162, 5.552, 16.804], [6.53, 10.366, 18.804], [7.506, 8.773, 14.017], [5.781, 2.916, 19.883], [6.16, 9.005, 18.229], [9.544, 2.105, 17.119], [4.047, 7.665, 19.021], [3.386, 2.214, 19.538], [1.547, 7.496, 18.796], [8.856, 8.722, 16.108], [10.122, 2.787, 18.39], [3.996, 0.232, 12.527], [4.739, 2.29, 18.851], [2.054, 9.66, 16.464], [7.464, 10.317, 13.851], [2.686, 5.662, 20.487]]}, "structure_after_r2SCAN": {"cell_angstrom": [10.5, 10.5, 32.0], "elements": "O Si O O O O Si O O O Si O O O Si O O Si O Si O Si O O O Si O Si Si O Si Si O O O O Si O O O O O Si O O O O O Si Si Si Si O O O O O O O O Si O O Si Si Si O O Si O Si O O Hf O Hf Hf Hf Hf O Hf O Hf Hf O O Hf O Hf O Hf O Hf O O Hf O O O Hf O Hf O O O O O O O O O O Hf O O O O O O O O O O O Hf Hf Hf O Hf O O Hf O O O O Hf O Hf O Hf O O O O O O O O O O O P P O P P O O O O O O P O O O O P O P P O O O O O O O O P O P P P O", "tags": "010100001001101001000101011101000010001111011110110101011011111010010011112211221221121212112222111112212221122121222111122212211112121112222121111111111111111111111111111111111111111111", "positions_angstrom": [[2.121, 7.28, 5.126], [6.316, 8.726, 9.835], [10.264, 1.556, 7.861], [4.687, 2.079, 14.27], [2.691, 8.242, 7.615], [8.355, 8.876, 6.68], [4.831, 10.38, 6.009], [0.05, 10.174, 5.9], [7.919, 1.664, 10.294], [6.27, 8.581, 8.248], [0.687, 0.964, 6.637], [2.634, 9.074, 11.044], [1.467, 2.699, 9.805], [10.127, 7.461, 5.497], [2.201, 7.533, 11.174], [0.096, 8.623, 7.913], [5.405, 4.219, 6.276], [5.917, 5.966, 9.892], [1.073, 3.748, 7.465], [0.381, 2.865, 8.62], [3.674, 9.359, 5.431], [8.917, 2.892, 10.698], [3.021, 3.514, 5.602], [7.571, 6.106, 9.74], [0.8, 4.905, 5.142], [4.97, 3.642, 14.056], [3.209, -0.229, 15.419], [5.109, 0.914, 13.289], [0.868, 6.426, 5.709], [6.435, 4.095, 13.554], [1.425, 3.586, 5.89], [3.498, 0.993, 8.232], [4.831, 1.484, 5.535], [4.603, 10.494, 7.602], [10.05, 9.312, 12.677], [6.742, 6.724, 6.518], [9.913, 8.779, 6.45], [4.023, 2.496, 7.834], [3.414, 0.707, 9.812], [1.575, 3.995, 12.17], [9.674, 7.05, 11.423], [8.132, 3.962, 11.575], [6.857, 8.356, 6.762], [5.378, 7.47, 10.324], [3.034, 6.169, 11.488], [9.567, 3.521, 9.349], [5.706, 4.844, 11.03], [1.055, 6.288, 7.328], [2.716, 5.062, 12.649], [6.882, 4.771, 12.176], [1.317, 7.613, 8.218], [8.117, 6.978, 11.009], [0.813, 2.128, 5.487], [1.226, 7.454, 12.502], [2.126, 0.716, 7.38], [5.969, 1.665, 12.096], [1.942, 1.228, 11.873], [6.137, 9.443, 5.766], [7.832, -0.026, 12.326], [1.448, 7.247, 9.769], [2.993, 0.137, 11.281], [10.116, 2.335, 11.624], [3.981, 4.138, 12.898], [5.452, 5.758, 6.889], [6.938, 0.769, 11.18], [3.242, 7.932, 6.097], [4.287, 6.706, 6.282], [6.035, 10.246, 10.305], [4.372, 2.923, 6.291], [5.309, 5.519, 8.495], [1.198, 2.586, 11.421], [7.378, 6.326, 12.305], [9.905, 8.999, 20.984], [2.054, 1.834, 20.307], [3.055, 2.678, 24.477], [4.805, 4.092, 24.963], [6.424, 6.758, 18.766], [10.197, -0.174, 22.356], [4.804, 9.339, 24.976], [6.559, 5.204, 24.682], [2.919, 5.014, 22.078], [10.054, 2.674, 24.481], [1.304, 4.089, 24.963], [3.033, 8.373, 22.197], [1.073, 3.65, 20.19], [3.054, -0.048, 24.68], [9.529, -0.077, 16.495], [4.804, 7.965, 26.448], [1.69, 5.048, 18.743], [8.301, 2.716, 26.435], [8.039, 8.429, 21.283], [6.462, 4.183, 21.131], [10.056, 1.423, 26.065], [3.054, 7.926, 24.493], [4.801, 2.72, 26.434], [1.306, 9.338, 24.976], [7.859, 5.237, 18.869], [8.846, 4.319, 22.728], [7.959, 2.184, 21.225], [10.16, 6.05, 22.713], [2.961, 8.63, 20.149], [8.307, 4.09, 24.966], [1.304, 5.524, 26.494], [10.696, 1.569, 21.521], [4.805, 0.281, 26.493], [6.552, 2.68, 24.479], [6.552, 7.927, 24.493], [3.043, 2.846, 21.771], [1.033, 4.401, 22.829], [1.305, 0.28, 26.494], [1.308, 2.718, 26.433], [8.329, 9.696, 22.839], [3.055, 6.671, 26.072], [4.768, 4.442, 22.943], [8.31, 5.524, 26.496], [10.054, -0.053, 24.685], [6.557, -0.048, 24.682], [1.315, 9.373, 22.947], [0.928, 9.808, 16.503], [8.583, 7.438, 19.356], [2.706, 0.362, 21.487], [10.056, 5.202, 24.678], [10.053, 7.923, 24.491], [4.805, 5.525, 26.492], [6.156, 5.829, 22.387], [8.303, 9.337, 24.978], [6.555, 1.428, 26.063], [0.788, 1.278, 18.719], [3.855, 1.259, 22.752], [9.717, 5.528, 20.64], [0.954, 3.501, 17.572], [3.056, 1.428, 26.062], [4.499, 9.651, 22.874], [3.054, 5.204, 24.678], [5.572, 1.821, 21.841], [8.211, 6.84, 22.526], [9.72, 3.306, 21.154], [8.305, 0.278, 26.498], [10.056, 6.67, 26.072], [1.305, 7.965, 26.448], [6.557, 6.673, 26.074], [6.384, 7.026, 20.723], [8.3, 7.964, 26.449], [5.678, 5.41, 17.398], [10.269, 5.812, 18.277], [9.404, 2.91, 19.054], [4.296, 6.756, 22.276], [8.089, 0.02, 17.867], [2.46, 5.833, 14.125], [7.046, 9.765, 20.024], [5.242, 2.491, 17.174], [2.147, 7.934, 15.499], [10.256, 7.872, 12.647], [3.225, 7.124, 14.661], [5.582, 0.262, 18.289], [8.519, 7.529, 14.934], [3.088, 7.976, 18.789], [6.139, -0.072, 14.115], [3.038, 9.123, 17.652], [8.546, 0.291, 14.735], [7.756, 8.481, 10.554], [3.942, 7.831, 13.607], [9.729, 7.105, 13.93], [9.138, 5.986, 19.245], [7.716, 6.39, 15.327], [1.571, 6.77, 22.245], [3.174, 4.889, 17.323], [4.621, 4.327, 15.432], [6.535, 2.658, 21.01], [4.186, 6.658, 15.835], [4.42, 5.272, 16.608], [6.858, 9.892, 18.53], [7.671, 8.537, 13.933], [6.198, 2.364, 19.487], [6.605, 8.558, 17.84], [9.816, 1.847, 16.787], [4.435, 7.318, 18.659], [3.764, 1.758, 19.135], [1.914, 7.099, 18.451], [9.111, 8.45, 15.97], [10.479, 2.438, 18.069], [4.075, 0.042, 12.465], [5.12, 1.815, 18.451], [2.376, 9.398, 16.231], [7.609, 10.082, 13.794], [3.07, 5.243, 20.167]]}, "run_times": ["melt and quench of 2 cells with the learned potential PET-MAD, 64 runs (186 atoms): 3,452 to 8,199 s each on 4 vCPUs (AMD EPYC, Intel Xeon).", "r²SCAN relaxation, 126 runs (186 atoms): 158 to 898 s each on 16 vCPUs (AMD EPYC, Intel Xeon).", "HSE06 single point, 4 runs (186 atoms): 742 to 1,096 s each on 16 vCPUs (AMD EPYC)."]}